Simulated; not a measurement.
{"formula": "CuPt3O8", "space_group": "R-3m", "property": "relaxed structure and formation energy", "method": {"name": "r²SCAN+U+rVV10 (U = 3 eV on Cu)", "program": "our DFT code", "known_error": "On oxides, oxysalts and halides of mono- and divalent Cu in our tests, each left out of the fit of its elements' energies, it missed measured formation enthalpies by 0.02 eV per atom on average. Its competing phases and elements may have used one too. Put on one zero, their energies agreed within 0.13 meV per atom in nine of ten, but about one magnetic run in fifty ended in another state."}, "notes": ["A learned potential took the relaxation's first steps, and DFT finished it. No distortion of lower symmetry was looked for, except any that an order of spins or orbitals brings, so the crystal may be unstable against one.", "The values with spin–orbit coupling rest on a further run, with no atom moved and the spins started along c. All the others leave it out. In our tests on six compounds, our DFT code and VASP differed by 0.01 eV per atom on average in the coupling's effect on the formation energy.", "The hull is built from a list of measured and predicted phases of these elements, in the same method. Most of those were relaxed by a learned potential and then loosely by DFT, which in a few left the potential's cell as it was.", "The energies of the metals with a U, and of O₂, F₂ and Cl₂, each have a shift that is fitted to measured formation enthalpies.", "A label such as O1 counts that element's sites, in the structure's order.", "The formation energy is relative to Cu's fitted energy, fcc Pt and O₂'s fitted energy.", "Our list of phases has no other structure of this formula, so none was compared.", "Its two gaps alone don't show whether spin–orbit coupling has inverted the bands.", "r²SCAN+U+rVV10 can choose the wrong magnetic order, or give one to a crystal that really has none."], "caution": "Some of these results are doubtful; see the notes after them.", "values": {"formation_energy_eV_per_atom": -0.544, "energy_above_hull_meV_per_atom": 122, "band_gap_eV": 0.0, "states_at_fermi_level_per_eV_per_atom": 0.01, "unenhanced_sommerfeld_coefficient_mJ_per_K2_per_mol_of_atoms": 0.02, "density_g_per_cm3": 9.32, "volume_Å3_per_atom": 11.53, "magnetic_order": "antiferromagnetic", "kind_of_order_is_decided_in_this_method": true, "net_moment_μB_per_formula_unit": 0.0, "formation_energy_with_spin_orbit_eV_per_atom": -0.568, "band_gap_with_spin_orbit_eV": 0.07, "dimensions_of_bonding": 2, "is_polar": false, "nearest_neighbours_Å": {"Pt–O": 1.99, "Cu–O": 2.03}, "neighbours": {"Cu": "6 O at 2.03 Å [CuO₆ octahedron, angles 79 to 101°]", "Pt": "6 O (4 at 1.99 and 2 at 2.02 Å) [PtO₆ octahedron, angles 80 to 100°]", "O1": "3 Pt at 2.02 Å", "O2": "2 Pt at 1.99 Å and 1 Cu at 2.03 Å"}, "shortest_distances_of_other_pairs_Å": {"Cu–Pt": 3.07, "Pt–Pt": 3.07}, "lowest_mixture_of_other_formulas": [{"formula": "PtO2", "space_group": "Pnnm", "share_of_atoms": 0.75, "formation_energy_eV_per_atom": -0.707, "structure_is_from": "the Materials Project"}, {"formula": "CuO", "space_group": "C2/c", "share_of_atoms": 0.167, "formation_energy_eV_per_atom": -0.818, "structure_is_from": "the Materials Project"}, {"formula": "O2", "share_of_atoms": 0.083}], "energy_above_that_mixture_meV_per_atom": 122}, "structure": {"cell": {"a": 6.149, "c": 12.678}, "sites": [["Cu", "3a", 0, 0, 0], ["Pt", "9e", 0.5, 0, 0], ["O", "6c", 0, 0, 0.2569], ["O", "18h", 0.1637, 0.8363, 0.593]], "relaxed_in": "r²SCAN+U+rVV10 (U = 3 eV on Cu)", "before_relaxation": {"source": "a calculated one from the Alexandria database", "space_group": "R-3m", "cell": {"a": 6.251, "c": 14.293}, "sites": [["Cu", "3a", 0, 0, 0], ["Pt", "9e", 0.5, 0, 0], ["O", "6c", 0, 0, 0.265], ["O", "18h", 0.1663, 0.8337, 0.6016]]}}, "notes_on_the_results": {"notes": ["The states at the Fermi level are averaged over about 0.1 eV. The mesh of k-points doesn't resolve so few, so they and the Sommerfeld coefficient are only rough.", "Through its 6 O, Cu shares edges with 6 Pt. Through its 6 O, Pt shares edges with 2 Cu and 4 Pt.", "The strongest bonds, judged by their lengths, form layers, and the shortest contact between those is O–O at 2.93 Å.", "Occupations of the d shells' natural orbitals, out of 1 for each spin, with U = 3 eV on Cu: Cu, majority 1.00 × 3, 0.99 × 2 and minority 1.00 × 2, 0.99, 0.61 × 2.", "The electrons with a U may settle in several states, and this is the lowest that a search found in this cell.", "Any gap is under 0.05 eV, as the valence and conduction bands touch or nearly do. They are at most 0.02 eV apart.", "The crystal comes out as a metal with its U, which suits insulators: a U favours moments, and an order of charges or orbitals that would open a gap can be missed."]}, "run_times": {"relaxation_and_ground_state": ["The learned potential PET-MAD, first guess at the structure, which DFT may not use (12 atoms): 10 s on 4 vCPUs (Intel Xeon).", "Our DFT code, r²SCAN+U+rVV10 single point, 17 runs: from 4 s (12 atoms, 175 k-points, light settings) to 11 s (12 atoms, 4×4×4 k-mesh, spin-polarised) on 4 vCPUs (AMD EPYC), summing to 2.2 min.", "Our DFT code, r²SCAN+U+rVV10 single point, 8 runs (spin-polarised): from 10 s (12 atoms, 400 k-points) to 25 s (24 atoms, 108 k-points, light settings) on 16 vCPUs (AMD EPYC), summing to 2.1 min.", "Our DFT code, r²SCAN+U+rVV10 search for the lowest filling of the orbitals, 2 runs (spin-polarised, light settings): 11 s (24 atoms, 16 k-points) and 16 s (12 atoms, 3×3×3 k-mesh) on 4 vCPUs (AMD EPYC).", "Our DFT code, r²SCAN+U+rVV10 relaxation, 4 runs (spin-polarised): from 14 s (12 atoms, 7×7×7 k-mesh, 2 steps) to 36 s (24 atoms, 200 k-points, 6 steps) on 16 vCPUs (AMD EPYC), summing to 86 s.", "Our DFT code, r²SCAN+U+rVV10 single point with band energies, 3 runs (24 atoms, 200 k-points, spin-polarised): from 15 s (bands at 7 k-points) to 33 s (bands at 68 k-points) on 16 vCPUs (AMD EPYC), summing to 67 s.", "Our DFT code, r²SCAN+U+rVV10 single point with density of states (24 atoms, 108 k-points, 864-point k-mesh for the density of states, spin-polarised): 43 s on 16 vCPUs (AMD EPYC).", "Our DFT code, r²SCAN+U+rVV10+SOC single point with density of states (24 atoms, 108 k-points, 864-point k-mesh for the density of states): 8.4 min on 16 vCPUs (AMD EPYC).", "Our DFT code, r²SCAN+U+rVV10+SOC single point with band energies, 2 runs (24 atoms, 108 k-points): 1.9 min (bands at 9 k-points) and 5.4 min (with a search for the band edges over many further k-points) on 16 vCPUs (AMD EPYC).", "Together these used 5.8 vCPU-hours."]}}